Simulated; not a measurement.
{"formula": "Sb16Se21S3", "space_group": "P-1", "property": "vacancy", "of": {"defect": "S vacancy", "site": ["S", "2i", 0.1203, 0.8086, 0.3025], "charge": 0}, "method": {"name": "r²SCAN+rVV10 supercell, relaxed in a fixed cell", "program": "dft", "known_error": "In 25 pure metals the vacancy's energy was 0.3 eV from the measured one on average and up to 1.1 eV off, and five vacancies other than O's in compounds with a gap were 0.2 to 1.1 eV too low; no alloy or metallic compound was checked, and of magnetic compounds only two oxides, whose O vacancies were 0.3 and 0.9 eV too high."}, "notes": ["It is in a supercell of 80 atoms that repeats every 14.0 Å.", "In the compound the chemical potential of S is at most its element's, and wherever it is lower, the vacancy costs less by as much.", "Only the neutral defect was calculated, though in a crystal with a gap a charged one may cost less.", "An element's sites are numbered in the order in which the structure lists them.", "The values leave out spin–orbit coupling.", "The remaining notes are on the crystal's structure and ground state.", "Without spin–orbit coupling, a narrow gap in r²SCAN+rVV10 of a compound of Sb, Te, Hg or Tl can be too wide as well as too narrow."], "structure": {"cell": {"a": 14.046, "b": 14.048, "c": 14.379, "alpha": 108.29, "beta": 108.12, "gamma": 111.15}, "sites": [["Sb", "2i", 0.0374, 0.3669, 0.0291], ["Sb", "2i", 0.1047, 0.6399, 0.361], ["Sb", "2i", 0.1174, 0.1548, 0.1432], ["Sb", "2i", 0.1166, 0.2883, 0.5305], ["Sb", "2i", 0.1318, 0.0984, 0.8561], ["Sb", "2i", 0.1358, 0.9582, 0.4696], ["Sb", "2i", 0.155, 0.6147, 0.6472], ["Sb", "2i", 0.2123, 0.8844, 0.9696], ["Sb", "2i", 0.2896, 0.6173, 0.032], ["Sb", "2i", 0.3429, 0.8817, 0.358], ["Sb", "2i", 0.3628, 0.3984, 0.1414], ["Sb", "2i", 0.3682, 0.5397, 0.5307], ["Sb", "2i", 0.3833, 0.2131, 0.4689], ["Sb", "2i", 0.3842, 0.3445, 0.8531], ["Sb", "2i", 0.4035, 0.8698, 0.6456], ["Sb", "2i", 0.4604, 0.133, 0.97], ["Se", "2i", 0.0305, 0.9, 0.054], ["Se", "2i", 0.053, 0.8621, 0.7908], ["Se", "2i", 0.0972, 0.1549, 0.6286], ["Se", "2i", 0.0987, 0.6536, 0.8735], ["Se", "2i", 0.1016, 0.4743, 0.447], ["Se", "2i", 0.1381, 0.4453, 0.7101], ["Se", "2i", 0.148, 0.7811, 0.5556], ["Se", "2i", 0.1538, 0.0962, 0.3726], ["Se", "2i", 0.1534, 0.6006, 0.1298], ["Se", "2i", 0.1952, 0.3899, 0.2097], ["Se", "2i", 0.2206, 0.3514, 0.9453], ["Se", "2i", 0.3025, 0.1098, 0.7896], ["Se", "2i", 0.3459, 0.8998, 0.871], ["Se", "2i", 0.3509, 0.4056, 0.6268], ["Se", "2i", 0.3623, 0.0532, 0.2909], ["Se", "2i", 0.3904, 0.6977, 0.7104], ["Se", "2i", 0.3989, 0.3458, 0.369], ["Se", "2i", 0.4028, 0.0328, 0.5559], ["Se", "2i", 0.4059, 0.8506, 0.1272], ["Se", "2i", 0.4451, 0.638, 0.2116], ["Se", "2i", 0.4721, 0.6016, 0.9486], ["S", "2i", 0.1203, 0.8086, 0.3025], ["S", "2i", 0.2683, 0.1525, 0.0448], ["S", "2i", 0.3462, 0.7323, 0.4548]], "relaxed_in": "r²SCAN+rVV10", "starting_structure": "an ordered model of a disordered alloy, made by putting other elements into a structure from the Materials Project or the Crystallography Open Database and relaxing it with the learned potential PET-OMat"}, "values": {"formation_energy_with_its_atom_put_in_its_element_eV": 1.6, "the_same_with_no_atom_moved_eV": 2.11, "element_as": "orthorhombic S₈ (space group Fddd)", "change_of_net_moment_muB": 0.0}, "ground_state": {"method": "r²SCAN+rVV10", "program": "dft", "energy_above_hull_meV_per_atom": 2, "magnetic_order": "none"}, "notes_on_the_results": {"notes": ["Of the sites that DFT relaxed, the cheapest is S1.", "Relaxing moves the nearest atoms: 3 Sb by between 0.58 Å inwards and 0.30 Å outwards. The only distance that shortens by 0.4 Å or more, to under 3.6 Å, is Sb–Sb, from 4.03 to 3.08 Å.", "The crystal's gap in r²SCAN+rVV10 is 1.16 eV, and the vacancy leaves no level deep in it, and no free electrons or holes. Its filled levels lie in the valence band or near it, so any electrons that it frees lie that low, which doesn't rule out a deep donor.", "A learned potential (PET-OMat) gave DFT its first guesses. It also pushed the atoms around this vacancy to look for other minima, and the lowest that it reached in that way led DFT to a higher form. From the undistorted crystal, DFT reached the same energy. Also relaxed: S1 from a pushed guess, 0.04 eV higher (its largest move is Sb's 0.67 Å and its shortest new contact is Sb–Sb at 3.09 Å); S3, 0.07 eV higher (its largest move is Sb's 0.40 Å and its shortest new contact is Sb–Sb at 3.28 Å); S2, 0.07 eV higher (its largest move is Sb's 0.30 Å)."]}, "run_times": {"this_property": ["The learned potential PET-OMat, relaxations of a supercell with a vacancy (79 atoms, 3 defect positions): 67 s on 16 vCPUs (AMD EPYC).", "r²SCAN+rVV10 relaxation in a fixed cell, 9 runs (8 k-points): from 2.0 min (79 atoms, 6 steps) to 4.5 min (79 atoms, 13 steps) on 16 vCPUs (AMD EPYC), summing to 30 min.", "r²SCAN+rVV10 single point, 24 runs (8 k-points): from 63 s (80 atoms) to 4.2 min (79 atoms, spin-polarised) on 16 vCPUs (AMD EPYC), summing to 49 min.", "Together these used 21 vCPU-hours.", "Its runs, timed or not, include those on the perfect crystal, but not any shared ones behind its element's energy."]}}